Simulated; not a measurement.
{"formula": "ZnBeTe2", "space_group": "Pmn2_1", "property": "point defect", "of": {"defect": "Te on Zn's site"}, "method": {"name": "HSE06 supercell at one k-point, with the atoms held where r²SCAN+rVV10 left them after a search in PBEsol, and corrected for its size", "program": "VASP 6.6.1, with our DFT code for the band gap and the permittivities, and pydefect 0.10.1 for the correction"}, "notes": ["Charges from +4 to −2 were calculated, in a supercell of 48 atoms whose images lie 10.2 Å apart. There, at one mean-value k-point, away from Γ, VASP relaxed 29 defect structures with PBEsol, and then, with r²SCAN+rVV10, the best at each charge that the defect held. A relaxation stops, often at its first step in the second functional, once it is predicted to gain under 4 meV more in the first or 8 meV in the second, and that gain is counted. One that runs out of steps may have up to 50 meV left. The size correction (after Kumagai and Oba) uses a static permittivity of 9.2 to 9.4 by axis.", "Only the nearest neighbours are listed, so longer bonds may be left out.", "The remaining notes are on the crystal's structure and ground state.", "The gap in r²SCAN+rVV10 is typically 20 to 30% too narrow, by our tests.", "With spin–orbit coupling a gap in r²SCAN+rVV10 is usually too narrow, so it needn't be nearer the real one than the gap without."], "caution": "Some of these results are doubtful; see the notes after them.", "structure": {"cell": {"a": 4.134, "b": 8.298, "c": 5.859}, "sites": [["Zn", "2a", 0, 0.1342, 0], ["Be", "2a", 0, 0.6169, 0.0014], ["Te", "2a", 0, 0.3887, 0.2672], ["Te", "2a", 0, 0.8625, 0.229]], "relaxed_in": "r²SCAN+rVV10", "starting_structure": "a calculated one from the Alexandria database"}, "values": {"host_band_gap_eV": 2.63, "stable_charges": [2, 1, 0, -1, -2], "transition_levels": [{"charges": "+2/+1", "above_valence_band_eV": 0.17, "below_conduction_band_eV": 2.45}, {"charges": "+1/0", "above_valence_band_eV": 0.47, "below_conduction_band_eV": 2.16}, {"charges": "0/-1", "above_valence_band_eV": 1.53, "below_conduction_band_eV": 1.1}, {"charges": "-1/-2", "above_valence_band_eV": 1.66, "below_conduction_band_eV": 0.97}]}, "ground_state": {"method": "r²SCAN+rVV10", "program": "our DFT code", "energy_above_hull_meV_per_atom": 13, "magnetic_order": "none"}, "notes_on_the_results": {"notes": ["VASP then ran HSE06 on five of the defect's structures and on the perfect cell, with the atoms held. Those are the states that were stable in r²SCAN or might become so, and the hybrid hasn't tested any other charge. The valence-band top is the perfect cell's highest level, moved by r²SCAN's step from its k-point to the true top, and the gap of 2.6 eV is HSE06's by our DFT code. These values leave out spin–orbit coupling, which narrows the ground state's gap by 0.25 eV.", "As the Fermi level rises through the gap, the defect's charge goes from +2 to +1, then 0, then −1, then −2. (+2/+1) lies 0.17 eV above the valence-band top and 2.45 eV below the conduction-band bottom. (+1/0) lies 0.47 eV above the valence-band top and 2.16 eV below the conduction-band bottom. (0/−1) lies 1.53 eV above the valence-band top and 1.10 eV below the conduction-band bottom. (−1/−2) lies 1.66 eV above the valence-band top and 0.97 eV below the conduction-band bottom.", "Counting from the valence-band top, the study from r²SCAN+rVV10's energies, in the same gap, has (+2/+1) at 0.17 eV; (+1/0) at 0.54 eV; (0/−1) at 1.44 eV; (−1/−2) at 1.70 eV.", "At a charge of +2, it has 4 Te at 2.89 to 2.98 Å, where Zn had 4 Te at 2.62 Å. At a charge of +1, with one unpaired electron and 78% of the atoms' spin on two Te, it has 4 Te at 2.84 to 3.31 Å, where Zn had 4 Te at 2.62 Å, and lies 0.5 Å off the site. At a charge of 0, it has 3 Te at 2.84 to 2.93 Å, where Zn had 4 Te at 2.62 Å (of which 1 Te is now 3.63 Å away), and lies 1.0 Å off the site. At a charge of −1, with one unpaired electron and 73% of the atoms' spin on two Te, it has 1 Zn at 2.73 Å and 3 Te at 2.75 to 3.19 Å, where Zn had 4 Te at 2.62 Å (of which 1 Te is now 3.57 Å away), and lies 1.3 Å off the site, and one Te atom has moved 1.0 Å away from the defect's site. At a charge of −2, it has 1 Zn at 2.59 Å and 2 Te at 2.70 to 3.08 Å, where Zn had 4 Te at 2.62 Å (of which 2 Te are now 3.47 to 3.61 Å away), and lies 1.5 Å off the site, and one Te atom has moved 1.1 Å away from the defect's site.", "That near the valence-band top, and at so high a charge, (+2/+1) may not lie in the gap at all, given the error of the correction for the cell's size.", "The charge −1 is stable by only 0.06 eV, which is within this method's error, so it may not be stable at all. HSE06 often makes so wide a gap too narrow, by a few tenths of an eV or, in the widest, by over 2 eV, so levels may lie further from one edge or both than is given, and one just inside the true gap may be missed."], "on_the_method": {"known_error": "This sort of defect wasn't checked systematically, but donors' levels deeper than 0.1 eV were 0.3 eV from measured ones on average, and anion vacancies' 0.5 eV."}}, "run_times": {"this_property": ["Our DFT code, r²SCAN single point, 2 runs (8 atoms): 7 s (48 k-points) and 15 s (210 k-points) on 4 vCPUs (AMD EPYC).", "Our DFT code, r²SCAN single point with band energies, 2 runs (8 atoms, 48 k-points): 13 s (bands at 18 k-points) and 26 s (bands at 87 k-points) on 4 vCPUs (AMD EPYC).", "Our DFT code, HSE06 single point with band energies (8 atoms, 64 k-points, bands at 1 k-point): 46 s on 16 vCPUs (Intel Xeon).", "Our DFT code, r²SCAN single point with band energies (8 atoms, 108 k-points, bands at 4 k-points): 11 s on 4 vCPUs (Intel Xeon).", "Our DFT code, r²SCAN DFPT Γ-point phonons, permittivity and Born charges with their ground state (8 atoms, 80 k-points, 350-point k-mesh for the density and further k-points of its own for the field's response): 74 s on 16 vCPUs (Intel Xeon).", "pydefect, finite-size charge corrections, 33 runs: 1 to 3 s each on 4 vCPUs (AMD EPYC), summing to 76 s.", "Its runs, timed or not, include those on the perfect crystal, and the semilocal search for the defect's structures."]}}